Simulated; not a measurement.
{"formula": "ZnSb2O6", "space_group": "P4_2/mnm", "property": "the band gap in the modified Becke–Johnson potential, a semilocal stand-in for a hybrid", "method": {"name": "the mBJ potential, starting from the crystal as relaxed in r²SCAN", "program": "VASP 6.6.1", "run_in": "mBJ", "in_general": "Tran and Blaha's potential (2009) is made for gaps. It is self-consistent on the ground state's structure and magnetic order, without spin–orbit coupling. In our tests against measured gaps, it erred by 0.2 eV without bias for 29 common s–p semiconductors, where r²SCAN was 0.55 too low. mBJ averaged 0.7 too low for wide-gap insulators, 0.4 for empty d shells and 1.3 for copper(I). Open d shells can be far off. VASP gives the potential and its levels, and our own scripts find the band edges.", "caveats": ["The authors of mBJ fitted its two parameters to the measured band gaps of 23 solids, and this crystal may have been among them."]}, "values": {"band_gap_in_mBJ_in_eV": 2.37, "excess_of_the_least_direct_gap_over_the_band_gap_in_mBJ_in_eV": 0.34}, "structure": {"cell": {"a": 4.682, "c": 9.294}, "sites": [["Zn", "2a", 0, 0, 0], ["Sb", "4e", 0, 0, 0.3322], ["O", "4f", 0.3111, 0.3111, 0], ["O", "8j", 0.3007, 0.3007, 0.3267]], "relaxed_in": "r²SCAN", "starting_structure": "a measured one from the Crystallography Open Database"}, "notes_on_the_results": {"notes": ["Band gap in mBJ, by VASP, on the structure that r²SCAN gave: 2.37 eV, indirect, from a point near k = (0.43, 0, 0) to Γ. The least direct gap is 2.71 eV, at Γ. Here k is in the reciprocal axes of the conventional cell.", "The potential's strength c, which follows from the cell's mean of |∇ρ|/ρ, is 1.43. Becke and Johnson's own potential has c = 1.", "Band gap in r²SCAN itself, by our DFT code in the ground state: 1.65 eV, indirect, from a point near k = (0.43, 0, 0) to Γ."]}, "run_times": {"this_calculation": ["VASP, mBJ ground state and band-edge search (18 atoms, 75 k-points): 2.6 min on 16 vCPUs (AMD EPYC)."]}}